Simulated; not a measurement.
{"formula": "LuPdGa", "space_group": "Pnma", "property": "optical response and colour of a metal", "method": {"name": "r²SCAN", "program": "dft", "known_error": "In our tests on 21 metals, its reflectance near 633 nm missed the measured one by 4 percentage points in the median, but by 19 to 28 in copper, TiN and AuAl₂, and in an earlier test by 38 in VN."}, "notes": ["The spectrum is that of independent particles, without local fields or spin–orbit coupling. The free electrons' damping isn't calculated, but taken as 0.1 eV. The transitions between bands are smeared by 0.1 eV, and their lifetimes, which would smooth peaks and dips, are left out.", "A reflectance is a flat surface's at normal incidence, and the colour is that of its mirror reflection in daylight. They and ε are means over polarisations. The film is free-standing and has that mean ε, and the sunlight is AM1.5G. The sphere is far smaller than the wavelength, and a value for a range is a mean over photon energy.", "The lowest plasmon is taken as the first energy at which ε₁ rises through zero with an ε₂ under 2, or under 5 if that zero is sharp. The strongest peak of energy loss can lie far higher. Over 8 eV ε₁ often grazes zero, so the plasmon can be many eV wide, and another zero could have counted. Its energy hasn't been tested against measurement."], "caution": "The crystal's structure or ground state is in some doubt; see the notes after the results.", "structure": {"cell": {"a": 6.732, "b": 4.399, "c": 7.542}, "sites": [["Lu", "4c", 0.0129, 0.25, 0.2026], ["Pd", "4c", 0.2799, 0.25, 0.906], ["Ga", "4c", 0.1825, 0.25, 0.5774]], "relaxed_in": "r²SCAN", "starting_structure": "a calculated one from the Materials Project"}, "values": {"unscreened_plasma_energy_of_free_electrons_eV": 4.45, "least_unscreened_plasma_energy_over_polarisations_eV": 3.51, "polarisation_of_plasmon_and_onset": "along a", "lowest_plasmon_eV": 14.02, "interband_onset_eV": null, "reflectance_percent": {"450 nm": 41, "550 nm": 57, "633 nm": 62, "650 nm": 61}, "permittivity_at_633_nm": {"ε1": -6.5, "ε2": 16}, "interband_ε2": {"0.5 eV": 85, "0.75 eV": 55, "1 eV": 30, "1.25 eV": 21, "1.5 eV": 19, "2 eV": 15, "3 eV": 9.2, "5 eV": 7.6}, "plasmonic_quality_−ε1/ε2_at_633_nm": 0.4, "colour_CIELAB": {"L*": 80, "a*": 1, "b*": 15, "C*": 15}, "sunlight_absorbed_by_an_opaque_piece_percent": 38, "daylight_through_a_10_nm_film_percent": 35, "width_of_hyperbolic_range_eV": 0.0, "absorption_of_a_small_sphere_in_water_um2_per_um3": {"400 to 700 nm": 24, "700 to 1350 nm": 5.7}, "mean_interband_ε2_from_800_to_2500_nm": 39}, "ground_state": {"method": "r²SCAN", "program": "dft", "energy_above_hull_meV_per_atom": 0, "magnetic_order": "none"}, "notes_on_the_results": {"notes": ["The free electrons' plasma energy is 4.45 eV (5.0 along a, 4.7 along b and 3.5 along c). The plasmon is given for light polarised along a, where the crystal conducts best. That polarisation's ε₁ first rises through zero at 3.28 eV, but with an ε₂ of 7.9 that is too damped to count as a plasmon. The lowest zero that is sharp, or has little loss, is the plasmon at 14.02 eV.", "For light polarised along a, the ε₂ of the transitions between bands is already over 1 at 0.3 eV, the lowest energy that is looked at, so no onset is given. A clear window, in which it stays under 1 just above the plasmon, is looked for only where the plasmon lies under 5 eV.", "At 633 nm, depending on the polarisation, it reflects 66% along a, 64% along b and 56% along c, a contrast of 10 points.", "The absorption of a small sphere of it in water has no strong, clear peak between 0.5 and 5 eV, but rises to 60 μm² per μm³ by 5 eV. The sphere's plasmon needs ε₁ near −3.5 and a small ε₂.", "From 2.61 eV to 4.98 eV, ε₁ is negative for one polarisation and positive for another, and that is the widest of several such stretches. But to count as hyperbolic it has to be larger in size than ε₂ in both, and no such range is 0.05 eV wide. Within that stretch it comes nearest at 3.28 eV, where ε is 0.01 + 7.9i along a, 3.1 + 8.7i along b and −2.9 + 9.6i along c.", "The remaining notes are on the crystal's structure and ground state.", "Learned potentials relaxed some other structures of this formula and put them higher, and DFT didn't calculate them, so one may still be lower."]}, "run_times": {"this_property": ["r²SCAN single point with independent-particle optics (12 atoms, 280 k-points, 140-point k-mesh for the optics, 222 bands, k·p interpolation between the k-points): 3.1 min on 4 vCPUs (AMD EPYC)."]}}